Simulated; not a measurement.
{"film": "amorphous In–Ga–Zn oxide (In:Ga:Zn = 4:2:3)", "defect": "one added H", "series": "Added H atoms in amorphous In–Ga–Zn oxide (In:Ga:Zn = 4:2:3), from site to site", "method": "Plane-wave PAW DFT in our DFT code, at the one k-point (¼, ¼, ¼) and at the film's own fixed lattice. r²SCAN found the structures, with the middle of a smooth cutoff at 330 eV in the searches and then at 540 eV. HSE06, DD-PBE0 and HISS are single points at those structures, at 510 eV. DD-PBE0 has 1/ε∞ = 0.267 of exact exchange, by the film's calculated ε∞, and HISS is a double range-separated hybrid. An even number of electrons was relaxed without spin, and then tested for a lower magnetic state in r²SCAN, but in the hybrids only at saddles with a narrow gap. \"HSE06, relaxed\" is no single point, but has each structure converged again in HSE06. At each charge DFT relaxed starting structures about the site, and for a full shell that stayed there a learned potential proposed more. The lowest form at the site was taken, which needn't be the lowest in the cell. Where hops were searched, it then settled, step by step, into any lower minimum that it reaches with its electrons kept, either over less than 0.2 eV or, if that minimum is no hop away, by a way no higher than its lowest hop. Values are for the settled form unless they say otherwise. H was searched throughout one sphere, of radius 3.5 Å about an O, so its forms lie at different places. At +1 it's a hydroxyl. At −1 it was searched as H⁻ on metal, and separately as a hydroxyl beside two electrons that metals trap within 4.2 Å of the H, and a level takes the lower of those in each method unless it says otherwise. That second search mostly began by drawing two metals together as the O between them made way. It had no learned potential, hops or settling, so how fast its form arises is unknown, and charge 0 wasn't started from it. A formation energy has the Fermi level at the conduction edge, counts O from ½O₂ and H from ½H₂ at rest, and has Kumagai and Oba's correction for a charge's images. A level (q/q′) is the Fermi level at which those charges tie. Levels are counted from the same method's conduction edge in the perfect cell, with its atoms at rest, so a negative one is in the gap and a positive one in the band. That edge is at Γ, from a 2×2×2 mesh. Electrons that spread over more than a quarter of the atoms are the band's, and give no value. Atoms' shares and charges, lengths and harmonic wavenumbers are r²SCAN's. A free energy adds the ideal gas and three modes for each atom that comes or goes, and no other change in the film's vibrations or edges. To see whether the glass itself had relaxed, each full shell's form was undone, with any missing O put back in the best of up to 25 holes. A form one hop away wasn't, and may include such a gain. It's the end of one of the lowest few hops, and others may end lower. In, Ga and Zn count as bonded to O within 2.65, 2.35 and 2.5 Å, and to H within 2.45, 2.2 and 2.25. A bond to O is broken or made if it passes that by 0.15 Å on both sides. Coordinates are in Å from the O, the vacant site, the H or the middle of two H.", "film's_making": "The film is modelled by 6 cubic, periodic and stoichiometric cells of 168 atoms, with no surface and no hydrogen of their own. A learned potential cooled each from a melt, at 10 K/ps from 1,900 to 700 K, at no pressure. 2 more of this film's cells were dropped for beginning to crystallise. r²SCAN relaxed the cells to zero pressure, though a cube keeps a shear stress of about 1 GPa, and aged them: it put a vacancy (neutral, and +2) or a proton at each O, or a hydride beside each metal atom, relaxed, undid that and relaxed again, and kept any form that was over 0.04 eV lower with no O–O or metal–metal bond. A wider search can still find lower ones. A sputtered or ALD film isn't made so, and its structure may differ.", "known_errors": "At 34 sites r²SCAN's search was repeated with twice the effort and another seed. Of their 60 forms, 49 kept their energy within 0.05 eV. Seven came out lower, by up to 0.4 eV (about 30% of r²SCAN's gap), and four higher, by up to 0.75. Forms in five compositions were relaxed again in cells eight times as large, in r²SCAN at the lower cutoff and with no new search. Some bare vacancies then gave their electrons to the band, and fell by 0.4 to 1.5 eV (30% of r²SCAN's gap or more), so the small cell can hold forms that a film wouldn't. They were all three neutral ones whose filled level lay within 0.3 eV of the conduction edge, three of 13 from there to 0.7, and seven of nine at +1 within 0.6, but none of 13 deeper forms. With electrons kept at the defect, 39 levels moved by 0.05 eV (root mean square; 4% of that gap), and 81 formation energies by 0.06, but 20 others, in which more than five atoms move over 0.5 Å, by 0.18 (15%). At the same structures, 16 r²SCAN levels differed in VASP by 0.04 eV, and 40 formation energies by 0.07 (root mean squares; 3 and 5% of the gap). From each method's conduction edge, 29 levels lay on average 0.57 eV higher in r²SCAN than in the RPA with G₀W₀'s edge, and 0.40 higher in HSE06 (19 and 14% of G₀W₀'s gap). DD-PBE0's and HISS's differed from the RPA's by 2 and 5% of it (root mean squares), though their gaps are 17% wider. Those tests were made before the hydroxyl was searched at −1. With about twice the starts its energy stayed within 0.05 eV at 17 of 24 sites, fell at six, by up to 0.3 eV (about 25% of r²SCAN's gap), and rose at one, by 0.4. A site then also starts from the whole cell's other minima, which lowered about one in eight, by a median of 0.3 eV and up to 1.2. Others may be missed by as much. In cells eight times as large, 20 forms with two electrons trapped beside one H were relaxed again too. Five of the nine whose filled level lay over r²SCAN's conduction edge or within 0.3 eV of it gave them to the band, but none of 11 deeper ones. With their electrons kept, their levels moved by 0.05 eV (root mean square; 3% of r²SCAN's gap). With the hydroxyl, 13 r²SCAN levels differed in VASP by 0.02 eV (2% of the gap), and 11 lay on average 0.57 eV over the RPA's, HSE06's 0.36 over, DD-PBE0's 0.04 under and HISS's 0.06 over (19, 12, 1 and 2% of G₀W₀'s gap). The correction for images puts its whole charge at the H, which by a model of two point charges lowers its level by about 0.02 eV.", "lab_check": "We found no measured thermodynamic level or formation energy of this defect in an amorphous film, so those and their trends with composition are unchecked. r²SCAN and HSE06 make H a shallow donor in crystalline ZnO, In₂O₃ and β-Ga₂O₃, as H or muonium is observed to be, while DD-PBE0 and HISS put its (+1/−1) level 0.3 eV under β-Ga₂O₃'s conduction edge. In dense amorphous InGaZnO₄ each method makes the lowest H⁺ stabler than the lowest H⁻ up to the conduction edge, in all eight cells, and in HSE06 no neutral atom was stable at any of 58 sites, as measured carriers and muons imply. A hydroxyl beside two trapped electrons, which was searched after that check, is stabler than the cell's lowest H⁺ at the edge in one of them in DD-PBE0 and HISS, and in none in r²SCAN or HSE06. With no bar set, H⁻'s filled level there (at the 50 or so sites where it stood out from the valence band) was on average 27% shallower in HSE06 than a measured state that grows with H but may be OH's, and 3 to 6% deeper in HISS and DD-PBE0. Five of hydrogen's harmonic wavenumbers in crystalline ZnO and In₂O₃ were 5.3% from measured ones in r²SCAN (root mean square, with the stretches' anharmonicity taken out), which just misses our bar of 5%. HSE06's gap of amorphous InGaZnO₄ is 21% under measured ones, and DD-PBE0's and HISS's are 8 to 9% over.", "cell": {"atoms": "In32 Ga16 Zn24 O96", "side_Å": 13.03, "film's_density_g/cm³": 6.04}, "site": "cell 6, site 136, an O that was chosen at random, apart from its cell's others", "cell's_gap_eV": {"r²SCAN": 1.01, "HSE06": 2.14, "DD-PBE0": 3.0, "HISS": 3.04, "HSE06, relaxed": 2.21}, "calculated_static_permittivity_in_the_correction": 13.1, "charges": [{"charge": "+1", "starting_structures": "54, of which 10 went to another place or bonding", "hydrogen_is": "a hydroxyl", "hydrogen": [{"nearest_O_Å": 0.982, "next_O_Å": 1.96, "between_those_O_Å": 2.92, "nearest_O's_metals": "Zn at 1.98 Å (4 O), In at 2.17 Å (5 O), In at 2.58 Å (5 O)", "Bader_charge_e": 0.6}], "from_the_chosen_site_Å": 3.49, "film's_change": {"furthest_move": "O by 0.58 Å", "move_over_0.5_Å": "1 O", "bonds_broken": "1 Zn–O"}, "atoms_within_3.5_Å_xyz": "H 0.00 0.00 0.00; O 0.59 -0.79 -0.01; O -1.51 1.24 -0.15; Zn 2.47 -0.32 0.38; In -0.60 -2.41 0.79; In -2.16 0.06 -1.86; O -0.62 -1.19 -2.65; O -1.82 -1.19 2.06; O 2.52 0.24 -1.68; In 1.37 -1.43 -2.39; Ga -2.50 1.53 1.38; Ga -0.37 -0.86 3.19; O 0.75 0.60 3.22; Zn -1.24 2.93 -1.31; O -1.95 -2.78 -0.73; O 0.62 -2.29 2.54", "H's_wavenumbers_cm⁻¹": [3416, 1067, 804], "formation_energy_eV": {"r²SCAN": -0.86, "HSE06": -0.71, "DD-PBE0": -0.35, "HISS": -0.39, "HSE06, relaxed": -0.66}, "of_which_the_images'_correction_in_r²SCAN_eV": 0.1}, {"charge": "0", "searched_without": "any start from the hydroxyl beside trapped electrons, which with one electron may be a form too, and the lowest", "starting_structures": "2, of which 2 gave electrons to the conduction band", "no_form": "r²SCAN found none here, and the hybrids weren't tried."}, {"charge": "−1", "searched_as": "H⁻ on metal", "starting_structures": "45, of which 8 went to another place or bonding and 7 gave electrons to the conduction band", "hydrogen_is": "H on metal", "hydrogen": [{"nearest_O_Å": 2.484, "its_metals": "In at 1.82 Å (4 O), In at 2.02 Å (4 O)", "Bader_charge_e": -0.43}], "from_the_chosen_site_Å": 3.95, "film's_change": {"furthest_move": "O by 1.97 Å", "move_over_0.5_Å": "5 O and 3 Zn", "bonds_broken": "4 In–O, 1 Ga–O and 2 Zn–O", "bonds_made": "2 In–O, 3 Ga–O and 3 Zn–O"}, "atoms_within_3.5_Å_xyz": "H 0.00 0.00 0.00; In 0.64 -1.59 0.62; In -1.00 0.45 -1.70; O 0.78 2.34 0.32; O -0.36 -1.48 -2.06; O -2.19 1.58 -0.38; Ga -0.98 2.54 0.61; O -0.50 -1.25 2.53; O 2.42 -0.94 1.43; O 0.44 1.61 -2.59; O -0.93 -2.95 0.38; Zn 1.71 2.41 -1.42; Zn 3.37 0.20 0.25; O 2.69 -1.33 -1.75", "H's_wavenumbers_cm⁻¹": [1520, 926, 498], "highest_filled_Kohn–Sham_level_with_over_8%_on_H,_where_near_or_over_the_valence_edge_eV": {"HSE06": -2.15, "DD-PBE0": -3.0, "HISS": -3.0}, "formation_energy_eV": {"r²SCAN": 1.1, "HSE06": 1.04, "DD-PBE0": 0.66, "HISS": 0.71, "HSE06, relaxed": 0.95}, "of_which_the_images'_correction_in_r²SCAN_eV": 0.07}, {"charge": "−1", "searched_as": "a hydroxyl beside two trapped electrons", "starting_structures": "100, of which 44 gave electrons to the conduction band, 11 went to another place or bonding and 9 trapped their charge elsewhere in the film", "hydrogen_is": "a hydroxyl", "hydrogen": [{"nearest_O_Å": 0.973, "next_O_Å": 2.35, "between_those_O_Å": 3.3, "nearest_O's_metals": "Zn at 1.99 Å (4 O), In at 2.24 Å (4 O), In at 2.44 Å (6 O)", "Bader_charge_e": 0.57}], "trapped_electrons": {"of_the_highest_filled_level": "In with 3 O has 22% (and gains 0.70 e), In with 4 O has 12% (and gains 0.40 e)", "closest_of_those_metals": "In–In at 2.83 Å, against 3.30 in the perfect film"}, "from_the_chosen_site_Å": 3.21, "film's_change": {"furthest_move": "O by 2.04 Å", "move_over_0.5_Å": "6 O and 3 Zn", "bonds_broken": "4 In–O, 1 Ga–O and 2 Zn–O", "bonds_made": "3 In–O, 3 Ga–O and 3 Zn–O"}, "atoms_within_3.5_Å_xyz": "H 0.00 0.00 0.00; O 0.57 -0.78 0.12; O -1.65 1.67 0.07; Zn 2.03 -0.18 1.33; In -0.75 -2.29 1.11; O -0.71 -0.60 -2.55; In 1.19 -1.25 -2.19; In -2.29 0.44 -1.60; O 2.20 0.58 -1.82; O -2.07 -2.15 -0.55; O -1.95 -0.94 2.29; O 1.04 -0.33 3.02; Ga -0.72 -0.06 3.31", "H's_wavenumbers_cm⁻¹": [3611, 905, 760], "trapped_electrons'_Kohn–Sham_level_eV": {"r²SCAN": -0.24, "HSE06": -0.82, "DD-PBE0": -1.59, "HISS": -1.3, "HSE06, relaxed": -0.95}, "formation_energy_eV": {"r²SCAN": 0.74, "HSE06": 0.53, "DD-PBE0": 0.17, "HISS": 0.28, "HSE06, relaxed": 0.49}, "of_which_the_images'_correction_in_r²SCAN_eV": 0.05, "relaxed_at_+1,_in_r²SCAN_at_the_lower_cutoff": {"over_the_form_given_at_+1_eV": 0.49, "film's_furthest_atom_from_its_first_place_Å": 1.88}}], "level_(+1/−1)_from_the_conduction_edge_eV": {"r²SCAN": 0.8, "HSE06": 0.62, "DD-PBE0": 0.26, "HISS": 0.33, "HSE06, relaxed": 0.58}, "that_level_with_each_form_at_−1_eV": {"searched as H⁻ on metal": {"r²SCAN": 0.98, "HSE06": 0.88, "DD-PBE0": 0.51, "HISS": 0.55, "HSE06, relaxed": 0.8}, "searched as a hydroxyl beside two trapped electrons": {"r²SCAN": 0.8, "HSE06": 0.62, "DD-PBE0": 0.26, "HISS": 0.33, "HSE06, relaxed": 0.58}}, "stable_charge_at_the_conduction_edge,_before_any_hop": {"r²SCAN": "+1", "HSE06": "+1", "DD-PBE0": "+1", "HISS": "+1", "HSE06, relaxed": "+1"}, "those_methods_agree_on_it": true, "notes": ["In the first form at −1, it settled outside the places or the bonding that were searched, and the values are for where it went.", "In the first form at −1, the film doesn't go back once the defect is undone, but in r²SCAN stays 0.35 eV over where it began.", "In the second form at −1, in r²SCAN, the highest filled level lies over the conduction edge or within 0.3 eV of it, so in a larger cell the band may take its electrons.", "In the second form at −1, a start whose charge was trapped further off, and so doesn't count as this defect's, lay 0.2 eV lower in the search.", "In the second form at −1, the film doesn't go back once the defect is undone, but in r²SCAN stays 0.34 eV over where it began."], "note_on_the_runs": "A run of rough relaxations has up to four, with the time of all and the steps of the longest.", "run_times": ["rough r²SCAN relaxations of a search, in our DFT code, 32 runs (168 to 169 atoms): 51 to 754 s each on 8 vCPUs (AMD EPYC, Intel Xeon).", "relaxations with a learned potential, and not DFT, 2 runs (169 atoms): 7 to 9 s each on one shared H100.", "r²SCAN relaxation and single point, in our DFT code, 6 runs (168 to 169 atoms): 180 to 244 s each on 8 vCPUs (AMD EPYC).", "single points in HSE06, DD-PBE0, HISS, with the search for lower states, in our DFT code, 3 runs (168 to 169 atoms): 41 to 53 s each on one H200.", "HSE06 relaxation and single point, in our DFT code, 2 runs (169 atoms): 22 to 23 s each on one H200.", "r²SCAN force constants by finite differences, in our DFT code, 3 runs (169 atoms): 251 to 1,595 s each on 8 vCPUs (AMD EPYC, Intel Xeon).", "the molecule H₂ in each method, in our DFT code (2 atoms): 179 s on 8 vCPUs (AMD EPYC).", "rough r²SCAN relaxations of a search, in our DFT code, 27 runs (168 to 169 atoms): 179 to 1,580 s each on 4 vCPUs (AMD EPYC, Intel Xeon).", "single points in HSE06, DD-PBE0, HISS, with the search for lower states, in our DFT code (169 atoms): 64 s on one H100.", "HSE06 relaxation and single point, in our DFT code, 2 runs (168 to 169 atoms): 25 to 28 s each on one H100.", "single points in r²SCAN, HSE06, DD-PBE0, HISS, with the search for lower states, in our DFT code (168 atoms): 136 s on one H200.", "single points in HSE06, with the search for lower states, in our DFT code (168 atoms): 36 s on one H200."]}